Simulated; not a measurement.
{"formula": "BaNb4O11", "space_group": "P6_322", "property": "dielectric response", "method": {"name": "r²SCAN perturbation theory, at 0 K", "program": "dft", "known_error": "In our tests against measurements, in r²SCAN, electronic permittivities over 5, in transition metals' compounds, were typically 16% too high (12 crystals)."}, "notes": ["The indices and the reflectance, at normal incidence, hold well below the gap and above the vibrations, and the polarisability is by Clausius and Mossotti's relation. A single permittivity is a mean over directions, and the single index and the reflectance follow from the mean electronic permittivity. The principal indices are listed lowest first, and the birefringence is their spread.", "Tensors have x along a and y in the plane of a and b, and a Born tensor is that of the atom at its site's listed position, with a row for each direction of the field. An element's sites are numbered in the structure's order.", "The listed frequencies are harmonic, at Γ and transverse, with each degenerate set given once. Stability away from Γ wasn't calculated.", "The remaining notes are on the crystal's structure and ground state.", "In a wide-gap oxide of Ti, V, Nb, Ta, Mo or W, the gap in r²SCAN is typically 0 to 15% below the measured edge of absorption, by our tests."], "caution": "Some of these results are doubtful; see the notes after them.", "values": {"static_permittivity": null, "electronic_permittivity": 5.72, "ionic_permittivity": null, "refractive_index": 2.39, "principal_refractive_indices": [2.364, 2.364, 2.444], "birefringence": 0.08, "reflectance_below_the_gap": 0.168, "electronic_polarisability_Å3_per_formula_unit": 31.6, "static_permittivity_tensor": null, "electronic_permittivity_tensor": [[5.59, 0, 0], [0, 5.59, 0], [0, 0, 5.97]], "born_charges_e": [{"site": "Ba", "mean": 2.72, "tensor": [[2.54, 0, 0], [0, 2.54, 0], [0, 0, 3.09]]}, {"site": "Nb1", "mean": 8.54, "tensor": [[6.9, 0, 0], [0, 6.9, 0], [0, 0, 11.82]]}, {"site": "Nb2", "mean": 7.72, "tensor": [[7.54, 0, 0], [0, 8.18, 2.04], [0, 0.89, 7.44]]}, {"site": "O1", "mean": -2.93, "tensor": [[-3.58, -0.18, 0], [0.18, -3.58, 0], [0, 0, -1.63]]}, {"site": "O2", "mean": -3.15, "tensor": [[-2.16, 0, 0], [0, -6.29, 0.19], [0, -0.11, -0.99]]}, {"site": "O3", "mean": -3.19, "tensor": [[-2.14, -0.95, -0.95], [-0.99, -2.26, -1.98], [-0.92, -1.83, -5.17]]}], "infrared_active_frequencies_cm-1": [41, 80, 113, 144, 171, 197, 201, 230, 263, 280, 311, 340, 356, 377, 392, 407, 417, 442, 500, 502, 537, 559, 578, 822], "permittivity_that_each_adds": null, "other_optical_frequencies_cm-1": [75, 95, 126, 134, 180, 189, 198, 208, 208, 215, 226, 233, 246, 261, 275, 292, 316, 321, 350, 355, 372, 373, 412, 433, 441, 464, 467, 472, 477, 524, 542, 559, 560, 589, 809, 825, 862, 870], "highest_polar_longitudinal_frequency_cm-1": 854}, "structure": {"cell": {"a": 6.335, "c": 12.458}, "sites": [["Ba", "2c", "1/3", "2/3", 0.25], ["Nb", "2d", "1/3", "2/3", 0.75], ["Nb", "6g", 0.6474, 0, 0], ["O", "4f", "1/3", "2/3", 0.0329], ["O", "6g", 0.2405, 0, 0], ["O", "12i", 0.0716, 0.437, 0.6519]], "relaxed_in": "r²SCAN", "starting_structure": "a calculated one from the Materials Project"}, "ground_state": {"method": "r²SCAN", "program": "dft", "energy_above_hull_meV_per_atom": 22, "magnetic_order": "none"}, "notes_on_the_results": {"notes": ["The static permittivity is too unsure to count as a result. It rests on a polar vibration so soft, at 41 cm⁻¹, that a small error in the forces would change it by more than a fifth. As calculated, the static permittivity would be 136 in the plane of a and b and 841 along c, with a mean of 371. The polar vibrations' mean frequency, weighted by what each adds and taken over inverse squares, is only roughly 47 cm⁻¹.", "The lowest optical vibration's kinetic energy is 61% Nb, 20% O and 19% Ba, and the highest one's 91% O.", "In this method a strain lowers the structure's energy, so it is mechanically unstable, and these values are for it undistorted."]}, "run_times": {"this_property": ["r²SCAN DFPT Γ-point phonons, permittivity and Born charges with their ground state (32 atoms, 32 k-points, further k-points of its own for the field's response): 1.8 min on 16 vCPUs (AMD EPYC).", "r²SCAN DFPT Γ-point phonons with their ground state (32 atoms, 108 k-points): 6.5 min on 16 vCPUs (AMD EPYC).", "Together these used 2.2 vCPU-hours."]}}